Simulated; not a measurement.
{"formula": "Na3Sr(O2)4", "space_group": "Fmmm", "property": "band gap", "method": {"name": "HSE06, without phonons or spin–orbit coupling", "program": "dft", "known_error": "In our tests HSE06 and r²SCAN disagreed on which magnets are half-metals, as on Co₂MnSi and Co₂FeSi, and we have no test of one spin's gap against measurement."}, "notes": ["HSE06 exaggerates a metal's splitting of the spins, and can make a half-metal of one that really has no such gap, or no moments.", "The calculation keeps the crystal's symmetry, so it could miss a gap that needs orbitals or charges to order, or atoms to pair.", "The remaining notes are on the crystal's structure and ground state.", "r²SCAN can give a metal moments that are too large, or that the real one lacks, and can choose the wrong order."], "caution": "The crystal's structure or ground state is in some doubt; see the notes after the results.", "structure": {"cell": {"a": 7.977, "b": 8.421, "c": 9.552}, "sites": [["Na", "4a", 0, 0, 0], ["Na", "8f", 0.25, 0.25, 0.25], ["Sr", "4b", 0, 0, 0.5], ["O", "16m", 0, 0.081, 0.2454], ["O", "16o", 0.2401, 0.1687, 0]], "relaxed_in": "r²SCAN", "starting_structure": "a calculated one from the Alexandria database"}, "values": {"band_gap_eV": 0.0, "gap_of_one_spin_eV": 5.44, "sizes_of_the_largest_moments_within_atomic_spheres_μB": {"O": 0.3}}, "ground_state": {"method": "r²SCAN", "program": "dft", "energy_above_hull_meV_per_atom": 46, "band_gap_eV": 0.0, "magnetic_order": "ferromagnetic"}, "notes_on_the_results": {"notes": ["It is a half-metal in HSE06: the majority spin has a gap of 5.44 eV, with the Fermi level about 1.2 eV above the gap's lower edge.", "In r²SCAN it is a half-metal too.", "The remaining notes are on the crystal's structure and ground state.", "The crystal's O₂ or O₃ groups have unpaired electrons, which r²SCAN spreads into a band. The superoxides of K, Rb and Cs are really insulators (Kováčik et al., 2012, arXiv:1206.1423), and this crystal may well be one too."]}, "run_times": {"this_property": ["HSE06 single point with band energies (12 atoms, 5×5×5 k-mesh, bands at 10 k-points, spin-polarised): 47 s on 16 vCPUs (Intel Xeon)."]}}